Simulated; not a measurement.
{"formula": "ScMgAg3", "space_group": "Cmcm", "property": "orbital make-up of the electronic states", "method": {"name": "r²SCAN, with Löwdin's projections of the states", "program": "our DFT code", "known_error": "In our tests on 61 crystals, our DFT code and VASP agreed within 0.05 eV on a centre and 1 point on a share nine times in ten, but another choice of orbitals often changes a share by 10 to 60% of itself, and typically moves a centre by 0.1 eV, or by 0.3 for an early metal's d and 0.7 for a metal's p."}, "notes": ["Our DFT code projects the states on free atoms' orbitals, made orthogonal by Löwdin's method, and our own script averages over energy, so counts and shares are approximate.", "A shell's centre is the mean energy of the middle 80% of its filled states, over all its element's atoms, and its marks are the means around their 10% and 90% points. Its count includes its share of the bonds, so a formally empty shell has one too.", "Energies are from the Fermi level, and states are counted down to −12 eV, or −17 for Sc 3d. A shell may have gaps between its marks, so its centre is a mean and needn't be a level. Weight in a distant band can pull a mark far out, and the centre too.", "Densities of states are of both spins, and are converged to about 5%, except beside narrow peaks and in dips. Those at the Fermi level are averaged over about 0.1 eV, so beside a steep edge they take in its tail.", "The d shell of Sc is wide enough to take in part of the neighbours' states, so its weight in the filled states and at the Fermi level can be too high."], "caution": "Some of these results are doubtful; see the notes after them.", "values": {"filled_shells": {"Sc 3d": {"electrons_per_atom": 2.0, "centre_eV": -1.75, "lower_mark_eV": -5.6, "upper_mark_eV": -0.1}, "Ag 4d": {"electrons_per_atom": 9.8, "centre_eV": -5.19, "lower_mark_eV": -6.1, "upper_mark_eV": -4.2}}, "states_at_the_fermi_level_per_eV_per_atom": 0.51, "mean_states_per_eV_per_atom_in_ranges_from_the_fermi_level": {"−1.5 to 0 eV": 0.41, "−0.3 to 0 eV": 0.57, "0 to 0.3 eV": 0.43, "0 to 1.5 eV": 0.42}, "shares_at_the_fermi_level_percent": {"Sc 3d": 50, "Ag 4d": 4, "the rest": 46}, "states_at_the_fermi_level_per_eV_per_atom_of_its_element": {"Sc 3d": 1.28, "Ag 4d": 0.038}}, "structure": {"cell": {"a": 4.898, "b": 15.392, "c": 4.883}, "sites": [["Sc", "4c", 0, 0.1466, 0.25], ["Mg", "4c", 0, 0.3557, 0.25], ["Ag", "4c", 0, 0.5485, 0.25], ["Ag", "4c", 0, 0.7491, 0.25], ["Ag", "4c", 0, 0.9515, 0.25]], "relaxed_in": "r²SCAN", "starting_structure": "a calculated one from the Alexandria database"}, "ground_state": {"method": "r²SCAN", "program": "our DFT code", "energy_above_hull_meV_per_atom": 36, "magnetic_order": "none"}, "notes_on_the_results": {"notes": ["Within 1.5 eV of the Fermi level the density of states, per eV and atom and averaged over about 0.1 eV, is highest (0.57) at −0.15 eV. Within 1.5 eV of the Fermi level it is lowest (0.33) at +0.60 eV.", "The rest of the states lies in shells that aren't named, such as most elements' outer s, or in no orbital, as between the atoms. At the Fermi level it is so large that the named shells are a poor description. Most metals' empty p shells aren't projected on, so their neighbours' counts and shares take in part of that weight."]}, "run_times": {"this_property": ["Our DFT code, r²SCAN single point with density of states (10 atoms, 448 k-points, 14×14×14 k-mesh for the density of states): 38 s on 16 vCPUs (AMD EPYC)."]}}